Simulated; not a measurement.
{"formula": "NiAuTe2", "space_group": "R-3m", "property": "orbital make-up of the electronic states", "method": {"name": "r²SCAN+rVV10, with Löwdin's projections of the states", "program": "our DFT code", "known_error": "In our tests on 61 crystals, our DFT code and VASP agreed within 0.05 eV on a centre and 1 point on a share nine times in ten, but another choice of orbitals often changes a share by 10 to 60% of itself, and typically moves a centre by 0.1 eV, or by 0.3 for an early metal's d and 0.7 for a metal's p."}, "notes": ["Our DFT code projects the states on free atoms' orbitals, made orthogonal by Löwdin's method, and our own script averages over energy, so counts and shares are approximate.", "A shell's centre is the mean energy of the middle 80% of its filled states, over all its element's atoms, and its marks are the means around their 10% and 90% points. Its count includes its share of the bonds, so a formally empty shell has one too.", "Energies are from the Fermi level, and states are counted down to −12 eV, or −17 for Te 5s and Te 5p. A shell may have gaps between its marks, so its centre is a mean and needn't be a level. Weight in a distant band can pull a mark far out, and the centre too.", "Densities of states are of both spins, and are converged to about 5%, except beside narrow peaks and in dips. Those at the Fermi level are averaged over about 0.1 eV, so beside a steep edge they take in its tail.", "The rest of the states lies in shells that aren't named, such as most elements' outer s, or in no orbital, as between the atoms. Most metals' empty p shells aren't projected on, so their neighbours' counts and shares take in part of that weight.", "These states are calculated without spin–orbit coupling, which would split Au 5d and Te 5p.", "The remaining notes are on the crystal's structure and ground state.", "r²SCAN+rVV10 can give a metal moments that are too large, or that the real one lacks, and can choose the wrong order."], "values": {"filled_shells": {"Ni 3d": {"electrons_per_atom": 8.8, "centre_eV": -2.69, "lower_mark_eV": -4.3, "upper_mark_eV": -1.5}, "Au 5d": {"electrons_per_atom": 9.7, "centre_eV": -3.66, "lower_mark_eV": -5.1, "upper_mark_eV": -2.6}, "Te 5s": {"electrons_per_atom": 1.8, "centre_eV": -11.98, "lower_mark_eV": -13.2, "upper_mark_eV": -7.8}, "Te 5p": {"electrons_per_atom": 4.3, "centre_eV": -3.7, "lower_mark_eV": -6.3, "upper_mark_eV": -1.0}}, "states_at_the_fermi_level_per_eV_per_atom": 0.25, "mean_states_per_eV_per_atom_in_ranges_from_the_fermi_level": {"−1.5 to 0 eV": 0.39, "−0.3 to 0 eV": 0.28, "0 to 0.3 eV": 0.27, "0 to 1.5 eV": 0.44}, "shares_at_the_fermi_level_percent": {"Te 5p": 68, "Ni 3d": 20, "Au 5d": 3, "Te 5s": 3, "the rest": 6}, "states_at_the_fermi_level_per_eV_per_atom_of_its_element": {"Ni 3d": 0.2, "Au 5d": 0.033, "Te 5s": 0.013, "Te 5p": 0.34}}, "structure": {"cell": {"a": 3.788, "c": 23.794}, "sites": [["Ni", "3a", 0, 0, 0], ["Au", "3b", 0, 0, 0.5], ["Te", "6c", 0, 0, 0.3915]], "relaxed_in": "r²SCAN+rVV10", "starting_structure": "a calculated one from the Alexandria database"}, "ground_state": {"method": "r²SCAN+rVV10", "program": "our DFT code", "energy_above_hull_meV_per_atom": 123, "magnetic_order": "antiferromagnetic"}, "notes_on_the_results": {"notes": ["Within 1.5 eV of the Fermi level the density of states, per eV and atom and averaged over about 0.1 eV, is highest (0.84) at +0.45 eV. It stays above half of that from +0.28 to +1.03 eV. Within 1.5 eV of the Fermi level it is lowest (0.23) at −1.00 eV."]}, "run_times": {"this_property": ["Our DFT code, r²SCAN+rVV10 single point with density of states (8 atoms, 11×11×11 k-mesh, 20×20×20 k-mesh for the density of states, spin-polarised): 1.9 min on 16 vCPUs (AMD EPYC)."]}}